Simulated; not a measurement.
{"formula": "Ca2MgWO6", "space_group": "P2_1/c", "property": "electric field gradients and quadrupole couplings", "method": {"name": "r²SCAN", "program": "dft", "known_error": "In our tests on 74 crystals, 83 quadrupole couplings of various elements lay typically 10% from the measured ones, and within 25% four times in five, though small ones can be far off."}, "notes": ["The gradients are for atoms at rest. Vzz is the tensor's principal value of largest size. A coupling is the size of eQVzz/h, for the isotope's tabulated quadrupole moment Q (Stone, IAEA, INDC(NDS)-0833, 2021). A site's number counts its element's sites in the structure's order.", "Spin–orbit coupling is left out, which can move the gradients at and beside W. In our tests it moved some heavy elements' by next to nothing, and Bi's in Bi₂Se₃ by over half.", "We haven't compared a gradient at W with measurement, so the known error doesn't cover it.", "The remaining notes are on the crystal's structure and ground state.", "In a wide-gap oxide of Ti, V, Nb, Ta, Mo or W, the gap in r²SCAN is typically 0 to 15% below the measured edge of absorption, by our tests."], "structure": {"cell": {"a": 5.402, "b": 5.555, "c": 9.397, "beta": 124.95}, "sites": [["Ca", "4e", 0.2364, 0.0508, 0.7479], ["Mg", "2a", 0, 0, 0], ["W", "2d", 0.5, 0, 0.5], ["O", "4e", 0.1701, 0.1953, 0.4564], ["O", "4e", 0.2591, 0.7162, 0.451], ["O", "4e", 0.3481, 0.0276, 0.2595]], "relaxed_in": "r²SCAN", "starting_structure": "a measured one from the Crystallography Open Database"}, "values": {"sites": {"Ca": {"Vzz_1e21_V_per_m2": -2.12, "asymmetry": 0.19, "isotope": "43Ca", "quadrupole_coupling_size_MHz": 2.09, "highest_NQR_line_MHz": 0.446}, "Mg": {"Vzz_1e21_V_per_m2": -0.27, "asymmetry": 0.43, "Vzz_axis": "at 18° to its shortest bond (to O)", "isotope": "25Mg", "quadrupole_coupling_size_MHz": 1.28, "highest_NQR_line_MHz": 0.37}, "W": {"Vzz_1e21_V_per_m2": -3.44, "asymmetry": 0.45}, "O1": {"Vzz_1e21_V_per_m2": -1.33, "asymmetry": 0.31, "isotope": "17O", "quadrupole_coupling_size_MHz": 0.825, "highest_NQR_line_MHz": 0.243}, "O2": {"Vzz_1e21_V_per_m2": -1.51, "asymmetry": 0.47, "isotope": "17O", "quadrupole_coupling_size_MHz": 0.935, "highest_NQR_line_MHz": 0.269}, "O3": {"Vzz_1e21_V_per_m2": 1.09, "asymmetry": 0.56, "isotope": "17O", "quadrupole_coupling_size_MHz": 0.673, "highest_NQR_line_MHz": 0.191}}}, "ground_state": {"method": "r²SCAN", "program": "dft", "energy_above_hull_meV_per_atom": 0, "magnetic_order": "none"}, "run_times": {"this_property": ["r²SCAN single point with electric field gradients (20 atoms, 180 k-points): 5 s on 16 vCPUs (AMD EPYC)."]}}